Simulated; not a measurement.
{"formula": "Sr3GeN3", "space_group": "R-3", "property": "surface energy and band edges", "of": {"face": "(0 0 0 1)", "termination": "3 Sr, with Ge at 1.22 Å beneath it as cut"}, "method": {"name": "r²SCAN on a slab, with HSE06 for the band edges that are marked so", "program": "dft", "known_error": "In our tests on ten faces, ionisation energies were on average 0.4 eV off in HSE06 and 0.8 in r²SCAN, and up to 1.1 and 1.7 too low (MgO), and seven faces' affinities 0.3 and 0.4 eV off on average, and up to 0.9 and 1.2; the surface energy is untested."}, "notes": ["The band edges given are the crystal's own.", "Broken Ge–Ge bonds may be left dangling, and a face that rebonds can have a far lower energy and other band edges.", "The surface stress is rough: in our test on one face of a metal, it went from 0.8 to 1.9 N/m with the mesh and the thickness.", "The cut parts a slightly buckled plane of atoms, and a face that ends in the whole plane can have very different values.", "The cut breaks 14.8 Sr–N (2.61 to 2.87 Å) and 1.2 Ge–Ge (2.55 Å) bonds per nm², for the two new faces together.", "The slab is bare and stoichiometric. A learned potential (PET-OMat) chose its cut and starting positions, from which r²SCAN relaxed it, with its middle held. A reconstruction may have been missed."], "caution": "Some of these results are doubtful; see the notes after them.", "structure": {"cell": {"a": 9.677, "c": 9.803}, "sites": [["Sr", "18f", 0.0504, 0.2801, 0.1723], ["Ge", "6c", 0, 0, 0.3698], ["N", "18f", 0.0408, 0.2051, 0.6927]], "relaxed_in": "r²SCAN", "starting_structure": "a calculated one from the Open Quantum Materials Database", "slab": {"atoms": 84, "thickness_A": 19.6, "surface_cell": {"a": 9.68, "b": 9.68, "gamma": 60.0}}}, "values": {"surface_energy_J_per_m2": 0.7, "ionisation_energy_eV": 2.66, "electron_affinity_eV": 2.23, "ionisation_energy_hse06_eV": 2.92, "electron_affinity_hse06_eV": 2.13, "work_function_eV": 2.26, "gap_at_face_eV": 0.0, "tensile_surface_stress_averaged_over_directions_N_per_m": -0.3, "outer_atoms_move_out_from_slab_middle_A": {"Sr": -0.14}}, "ground_state": {"method": "r²SCAN", "program": "dft", "energy_above_hull_meV_per_atom": 0, "magnetic_order": "none"}, "notes_on_the_results": {"notes": ["Those differ slightly, which adds to the error of any difference between the runs, and can by itself fail a check.", "The face has states of its own at the Fermi level. Moments or a larger reconstruction could open a gap and lower the energy.", "HSE06 was run on a mesh that is coarse for a slab with no gap, so its band edges are less sure.", "The remaining notes are on the crystal's structure and ground state.", "In r²SCAN, a gap as narrow as this crystal's is often half the real one, or less."]}, "run_times": {"this_property": ["The learned potential PET-OMat, first guess at the structure, which DFT may not use (14 atoms): 12 s on 4 vCPUs (AMD EPYC).", "The learned potential PET-OMat, screening and relaxations of candidate slabs, 3 runs (at most 128 atoms): from 55 s (1 face) to 6.4 min (14 faces) on 16 vCPUs (AMD EPYC), summing to 8.4 min.", "r²SCAN relaxation in a fixed cell, 8 runs (cell with vacuum): from 36 s (56 atoms, 9 k-points, 6 steps) to 2.1 min (70 atoms, 24 k-points, 4 steps) on 16 vCPUs (AMD EPYC), summing to 7.0 min.", "r²SCAN single point, 3 runs (cell with vacuum): from 33 s (56 atoms, 9 k-points) to 2.6 min (84 atoms, 36 k-points) on 16 vCPUs (AMD EPYC), summing to 4.3 min.", "r²SCAN single point, 8 runs: from 8 s (28 atoms, 9 k-points, cell with vacuum) to 3.0 min (70 atoms, 54 k-points, cell with vacuum) on 16 vCPUs (AMD EPYC), summing to 6.9 min.", "r²SCAN single point (14 atoms, 150 k-points): 35 s on 4 vCPUs (AMD EPYC).", "HSE06 single point with band energies (14 atoms, 81 k-points, bands at 2 k-points): 31 s on 16 vCPUs (AMD EPYC).", "r²SCAN single point with band energies (14 atoms, 81 k-points, bands at 1 k-point): 10 s on 4 vCPUs (AMD EPYC).", "r²SCAN single point with band energies (42 atoms, 25 k-points, bands at 20 k-points, cell with vacuum): 56 s on 16 vCPUs (AMD EPYC).", "HSE06 single point (56 atoms, 9 k-points, cell with vacuum): 32 min on 16 vCPUs (AMD EPYC).", "HSE06 single point, 2 runs (cell with vacuum): 49 s (28 atoms, 9 k-points) and 2.8 min (42 atoms, 12 k-points) on 16 vCPUs (AMD EPYC).", "Together these used 17 vCPU-hours.", "These runs were for 3 cuts of its faces together."]}}